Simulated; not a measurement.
{"title": "First ligand exchange, on amorphous InGaZnO₄ with 6.9 OH per nm²: In(NMe₂)₃ monomer binds at O–H and loses NMe₂ as HNMe₂", "sort": "first ligand exchange", "process": "Steps of this sort occur in a precursor's half-cycle of atomic layer deposition. These molecules and this surface are one of many combinations that were calculated for comparison, and need not be a working process.", "equation": "O–H* + In(NMe₂)₃ → O–In(NMe₂)₂* + HNMe₂", "notation": "A star marks what is bound to the surface. NMe₂ is dimethylamido. In(NMe₂)₃ arrives as a monomer. Such compounds can form dimers or chains, and the energies leave out what it takes to part those.", "surface": "amorphous InGaZnO₄ with 6.9 OH per nm²", "molecules": ["In(NMe₂)₃, tris(dimethylamido)indium", "HNMe₂, dimethylamine"], "series": [{"series": "on several surfaces: In(NMe₂)₃ monomer binds at X–H and loses NMe₂ as HNMe₂", "what_changes": "the surface", "here": "amorphous InGaZnO₄ with 6.9 OH per nm²"}, {"series": "on amorphous InGaZnO₄ with 6.9 OH per nm²: M(NMe₂)₃ binds at O–H and loses NMe₂ as HNMe₂", "what_changes": "the central atom M", "here": "In (monomer)"}, {"series": "on amorphous InGaZnO₄ with 6.9 OH per nm²: InL₃ binds at O–H and loses L as HL", "what_changes": "the ligand L", "here": "NMe₂ (monomer)"}], "method": {"slab": "The slab was cut from a glass that the learned potential PET-MAD-S 1.6 quenched from the melt, and that r²SCAN+rVV10 relaxed to zero stress. Its lower part is held, and carries three split water molecules. That potential placed the water, and annealed the slab, and r²SCAN+rVV10 then chose among several forms. This is one patch of 1.2 nm² of one glass, whose sites differ from each other and from other patches'. For this record DFT relaxed all but the 49 held atoms of the slab's 105 (Ga₁₂In₁₂Zn₁₂H₁₄O₅₅), in a periodic cell of 10.83 by 10.76 Å at 88° (1.16 nm²) that is 30 Å high. Any DFT that went into making the slab beforehand, as for its lattice constants, was done in our DFT code, another plane-wave PAW code.", "dft": "Plane-wave PAW DFT in VASP 6.6.1, with a cutoff of 500 eV, the Γ point alone, Gaussian smearing of 0.01 eV and a dipole correction. Each gas is one molecule in a box, at the same cutoff. The PAW datasets are VASP's C_GW_new, Ga_d, H_GW, In_d, N_GW_new, O_GW_new and Zn_GW, whose projectors are applied in real space on slabs. Structures were converged on r²SCAN+rVV10's own forces, to 0.03 eV/Å unless a doubt says otherwise, by our optimiser, in which a learned potential only chooses the next point. Each energy is then a single point from a fresh start, with its total moment held at a whole number. Where a closed shell on a slab had orbitals that polarise easily, or a narrow gap, a start with opposed moments was tried too, and a triplet if that won, if the gap was narrow or, in r²SCAN+rVV10, if one atom had filled and empty levels close together. A molecule with a small gap was tried at other total moments. Other methods began from r²SCAN+rVV10's moments, and on a slab kept an open shell's total. The lowest state is given, and that search can miss a lower one. The values in HSE06-D3(BJ), rev-vdW-DF2 and RPBE are such single points on r²SCAN+rVV10's structures, and not those methods' own minima or saddles. RPBE has no dispersion term, so can put a state that dispersion binds, as it does a large adsorbed molecule, far too high. Short launches in RPBE start each run, seed its spins, and print the charges of r²SCAN+rVV10's orbitals, which they then hold still. Their energies and forces, of which VASP can warn, aren't used.", "search": "Paths were searched with the potential PET-MAD (PET-MAD-S 1.6, learned from r²SCAN without spin), with D3(BJ) added. From 32 choices of reacting atoms it relaxed 213 poses with the bonds half made, tried to climb from 32 of them to saddles, and drove the bonds from 20 other starts, and found 39 paths, repeats included. The choices were of these sorts: at an OH bonded to one Ga, with that group's own hydrogen; at an OH bonded to two Zn, with that group's own hydrogen; at an OH bonded to one Ga and one In, with that group's own hydrogen; at an OH bonded to one Ga, with the proton of a neighbour, an OH bonded to one Ga; at an OH bonded to two Zn, with the proton of a neighbour, an OH bonded to one In and one Zn; at an OH bonded to one Ga, with the proton of a neighbour, an OH bonded to two Zn; at an OH bonded to one Ga and one In, with the proton of a neighbour, an OH bonded to one Ga and one In; at an OH bonded to one Ga and one In, with that group's own hydrogen, from a start that also touches an OH bonded to two Zn; and 3 more. A second learned potential made 192 further searches for saddles and relaxed 200 poses of the adsorbed gas. 3 of the lowest paths were then tried in DFT. The record gives one that runs downhill from the gas if there is one, and otherwise the lowest, preferring those without side reactions. Each saddle has a negative curvature in DFT, and was followed down on both sides. A lower path, or another reaction altogether, may exist. Any barrier between the gas and the path's start wasn't searched for in DFT.", "zero_point_terms": "They are harmonic, from the vibrations of 19 atoms at and around the reacting bonds, with all the others held. Each is for r²SCAN+rVV10's own states, and needn't suit a method whose value is between others. None is given for a value whose free molecule isn't wholly among those atoms. DFT's are from central differences of 0.03 Å, which soften the turning of an X–H, so that a free H₂'s or HF's reads up to about 200i cm⁻¹. "}, "known_errors": ["This sort of step missed our check against measurements. Against 4 measured apparent activation energies, of silanes with silica's OH and of water with Al–CH₃, with zero-point terms added, r²SCAN+rVV10 was off by 0.27 eV on average (31% of their mean size), and too low in 2. On the same structures the error was 0.26 eV (30%) in HSE06-D3(BJ), 0.28 eV (33%) in rev-vdW-DF2, 0.48 eV (56%) in RPBE. Of 5 differences over 0.3 eV between those cases, r²SCAN+rVV10 had the right sign in 3, and was off by 0.45 eV (55%) on average. One reference was measured in supercritical CO₂, and one is our slope through two measured rates. No barrier of a metal precursor, or on a nitride, was checked. As a rough test of energies, one molecule's ligand exchanges in r²SCAN+rVV10 released this share of a whole cycle's measured heat, which includes the film's condensation: 72% for Al₂O₃. These checks, and any counts of repeated searches, are from calculations in our DFT code, another code. On our DFT code's structures for 81 cases, VASP's barriers and energies differed from that code's by a mean 0.016 eV in r²SCAN+rVV10 (1.4% of their mean size), by 0.009 eV or less in HSE06-D3(BJ) and RPBE (under 1%), and by 0.031 eV in rev-vdW-DF2 (3%). In the 38 quickest of 64 cases that were repeated whole, r²SCAN+rVV10's values differed by a median 0.013 eV (1%). But three of those searches ended with another path or site, and had values up to fourfold, or 1.5 eV, apart.", "In 97 random steps of this kind, searched with one potential, a second search with twice the tries found a path more than 0.1 eV lower, or one with no barrier, in 16, where barriers averaged 0.9 eV. Three slower ones hadn't ended, and neither search can find a mechanism that wasn't among its routes.", "In our DFT code, a finer k-mesh moved barriers and reaction energies by under 0.01 eV on average (under 1%), and by 0.17 eV at most.", "Energies are electronic ones, extrapolated to no smearing, with no zero-point, thermal or entropy terms and no spin–orbit coupling. They hold for this slab and coverage, and the slab's size wasn't varied for this case."], "doubts": ["Some of these results are doubtful; see the notes after them."], "reacting_bonds": {"site_and_mechanism": "at an OH bonded to one Ga and one In, with that group's own hydrogen, from a start that also touches an O atom bonded to two Ga and one In (as the search began, since a pair that it drew together doesn't meet on the path)", "bonds_to_form": ["H105–N117", "In106–O76"], "bonds_to_break": ["O76–H105"], "pairs_that_the_search_drew_together": ["In106–O54"], "bonds_free_to_break_or_stay": ["In106–N117"]}, "outcome": "One saddle was found on the path. The path's largest rise is from the adsorbed complex to the products apart.", "values": [{"quantity": "barrier", "definition": "The energy of the saddle less that of the adsorbed complex. The path itself starts 0.74 eV above the latter, and no barrier between those two was calculated.", "eV": {"r²SCAN+rVV10": 0.74, "HSE06-D3(BJ)": 0.68, "rev-vdW-DF2": 0.72, "RPBE": 0.48}, "agreement": "The slab's 3 methods with dispersion span 0.06 eV, or 8% of r²SCAN+rVV10's value.", "zero_point_term_to_add_eV": {"r²SCAN+rVV10": -0.08}}, {"quantity": "saddle's energy from the gas", "definition": "The energy of the saddle less that of the reactants apart. It's negative where the saddle lies below the gas's level.", "eV": {"r²SCAN+rVV10": -2.74, "HSE06-D3(BJ)": -2.48, "rev-vdW-DF2": -2.2, "RPBE": 0.4}, "agreement": "The slab's 3 methods with dispersion agree on the sign, and span 0.54 eV, or 20% of r²SCAN+rVV10's value. RPBE, without dispersion, has the opposite sign to r²SCAN+rVV10."}, {"quantity": "reverse barrier", "definition": "The energy of the saddle less that of the path's end.", "eV": {"r²SCAN+rVV10": 0.16, "HSE06-D3(BJ)": 0.07, "rev-vdW-DF2": 0.12, "RPBE": 0.03}, "agreement": "The slab's 3 methods with dispersion span 0.09 eV, or 56% of r²SCAN+rVV10's value.", "zero_point_term_to_add_eV": {"r²SCAN+rVV10": -0.15}}, {"quantity": "largest rise", "definition": "Each method's own largest rise from one state to a later one, between the reactants and the products, among the states that it calculated. In r²SCAN+rVV10 it's from the adsorbed complex to the products apart.", "eV": {"r²SCAN+rVV10": 1.4, "HSE06-D3(BJ)": 1.34, "rev-vdW-DF2": 1.29, "RPBE": 0.48}, "agreement": "The slab's 3 methods with dispersion span 0.11 eV, or 8% of r²SCAN+rVV10's value.", "zero_point_term_to_add_eV": {"r²SCAN+rVV10": -0.04}}, {"quantity": "adsorption energy", "definition": "The energy of the adsorbed complex less that of the reactants apart. It's negative where the gas binds, before it reacts. Places near the reacting sites were searched, and DFT also began from the lowest pose of a separate search over the whole face.", "eV": {"r²SCAN+rVV10": -3.48, "HSE06-D3(BJ)": -3.16, "rev-vdW-DF2": -2.92, "RPBE": -0.08}, "agreement": "The slab's 3 methods with dispersion agree on the sign, and span 0.56 eV, or 16% of r²SCAN+rVV10's value. RPBE, without dispersion, has the same sign as r²SCAN+rVV10."}, {"quantity": "reaction energy", "definition": "The energy of the products apart less that of the reactants apart. It's negative where the step releases energy. The surface after was relaxed from this path's end, and may not be in its lowest form.", "eV": {"r²SCAN+rVV10": -2.08, "HSE06-D3(BJ)": -1.83, "rev-vdW-DF2": -1.63, "RPBE": -0.12}, "agreement": "The slab's 3 methods with dispersion agree on the sign, and span 0.45 eV, or 22% of r²SCAN+rVV10's value. RPBE, without dispersion, has the same sign as r²SCAN+rVV10."}, {"quantity": "reaction energy to the lowest product found", "definition": "The same equation's energy, to the lowest product of a separate search over sites and conformers, which a learned potential proposed and DFT relaxed. No path to that product was calculated. This case's series take this value. Its route or site, before it relaxed: at an OH bonded to one Ga, with that group's own hydrogen. In it O97 is bonded to Ga83 and In106; In106 is bonded to O97, N126, O66 and N117.", "eV": {"r²SCAN+rVV10": -2.69, "HSE06-D3(BJ)": -2.55, "rev-vdW-DF2": -2.31, "RPBE": -0.77}, "agreement": "The slab's 3 methods with dispersion agree on the sign, and span 0.38 eV, or 14% of r²SCAN+rVV10's value. RPBE, without dispersion, has the same sign as r²SCAN+rVV10."}, {"quantity": "reaction energy before anything leaves", "definition": "The energy of the path's end less that of the reactants apart.", "eV": {"r²SCAN+rVV10": -2.9, "HSE06-D3(BJ)": -2.55, "rev-vdW-DF2": -2.32, "RPBE": 0.37}, "agreement": "The slab's 3 methods with dispersion agree on the sign, and span 0.58 eV, or 20% of r²SCAN+rVV10's value. RPBE, without dispersion, has the opposite sign to r²SCAN+rVV10."}, {"quantity": "desorption energy of what leaves", "definition": "The energy of the products apart less that of the path's end. It includes the surface's relaxation afterwards, and no barrier to it was searched for.", "eV": {"r²SCAN+rVV10": 0.82, "HSE06-D3(BJ)": 0.73, "rev-vdW-DF2": 0.69, "RPBE": -0.49}, "agreement": "The slab's 3 methods with dispersion agree on the sign, and span 0.13 eV, or 16% of r²SCAN+rVV10's value. RPBE, without dispersion, has the opposite sign to r²SCAN+rVV10.", "zero_point_term_to_add_eV": {"r²SCAN+rVV10": -0.11}}], "rate_constants": {"about": "log₁₀ of rates in s⁻¹ over one saddle at one site, by harmonic transition-state theory. Each takes its method's energies, and r²SCAN+rVV10's quantum vibrations of the atoms that the zero-point terms cover, with those under 50 cm⁻¹ raised to that. The spread is that of the methods with dispersion. It isn't the whole error, since tunnelling, other paths, anharmonic motion and the other atoms' entropy are left out. None is given where a barrier is too low for the theory, or from a molecule that the method binds by under 3kT. They haven't been checked against measurements, and aren't rates of growth or etching.", "tables": [{"of": "From the adsorbed complex over the saddle. The molecule can desorb instead, so this doesn't rank gases by how readily they react. The products lie above this saddle, so the whole step can be far slower.", "rates": [{"celsius": 100, "log10_per_second": {"r²SCAN+rVV10": 3.8, "HSE06-D3(BJ)": 4.6, "rev-vdW-DF2": 4.0, "RPBE": null}, "spread_in_decades": 0.8}, {"celsius": 200, "log10_per_second": {"r²SCAN+rVV10": 5.7, "HSE06-D3(BJ)": 6.3, "rev-vdW-DF2": 5.9, "RPBE": null}, "spread_in_decades": 0.6}, {"celsius": 300, "log10_per_second": {"r²SCAN+rVV10": 7.0, "HSE06-D3(BJ)": 7.5, "rev-vdW-DF2": 7.1, "RPBE": null}, "spread_in_decades": 0.5}, {"celsius": 400, "log10_per_second": {"r²SCAN+rVV10": 7.9, "HSE06-D3(BJ)": 8.3, "rev-vdW-DF2": 8.0, "RPBE": null}, "spread_in_decades": 0.4}]}]}, "notes": ["Where two minima follow each other on the path, the saddle between them wasn't located. They can differ in conformation or in bonding.", "In the potential, 2 of the 39 paths that were found reached the product with no saddle.", "HSE06-D3(BJ)'s exact exchange is on VASP's coarser grid (PRECFOCK = Fast). "], "states": {"about": "All of these are r²SCAN+rVV10's, unless a key names another method. An atom's number is its place in the cell, and a bonded neighbour is any atom within about 1.3 times the sum of the covalent radii, which at a saddle can be a mere contact. Energies count from the surface before the step, with any arriving gas far away. An imaginary wavenumber is from DFT's curvature along a direction that the optimiser's model gave, so its size is roughly a lower limit. Stiff vibrations are the harmonic ones above 1300 cm⁻¹, of the atoms around the reacting bonds alone. A slab's gap and edges are those of the whole thin slab at its k-points, surface states and underside included, so they aren't the material's own. Where a molecule has no bound empty level, its LUMO is a state of its box. The dipole is the whole cell's, and is positive where its positive end is on top. Bader's charges are from VASP's smooth valence density, in basins that critic2 found, and in tests lay up to 0.23 e from those of our DFT code (about 6% of Si's, and 10% of H's). ", "in_order": [{"state": "the surface before the step", "is": "a minimum", "lengths_Å": {"O76–H105": 0.96}, "stiff_vibrations_per_cm": [3777], "bonded_neighbours_Å": {"O54": "Ga65 1.85, Ga51 1.91, In59 2.15", "O76": "H105 0.96, Ga65 1.88, In63 2.22", "H105": "O76 0.96"}, "bader_charges_e": {"O54": -1.3, "O76": -1.27, "H105": 0.63}, "gap_eV": {"r²SCAN+rVV10": 1.87, "HSE06-D3(BJ)": 3.0}, "band_edges_from_the_vacuum_eV": {"r²SCAN+rVV10": {"highest_filled": -5.87, "lowest_empty": -4.0}, "HSE06-D3(BJ)": {"highest_filled": -6.69, "lowest_empty": -3.68}}, "dipole_e_Å": -0.35}, {"state": "the arriving gas", "is": "a molecule of InC₆H₁₈N₃", "lengths_Å": {"In106–N117": 2.04}, "bonded_neighbours_Å": {"In106": "N108 2.04, N117 2.04, N126 2.04", "N117": "C116 1.45, C118 1.45, In106 2.04"}, "bader_charges_e": {"In106": 1.5, "N117": -1.25}, "homo_lumo_gap_eV": {"r²SCAN+rVV10": 2.91, "HSE06-D3(BJ)": 3.77}}, {"state": "the adsorbed complex", "is": "a minimum off the path, the lowest that was found with the gas whole, which may lie at another site", "energy_eV": -3.48, "lengths_Å": {"In106–N117": 2.22, "In106–O66": 2.09, "N117–Ga81": 2.02}, "bonded_neighbours_Å": {"O66": "H102 0.98, Ga81 2.03, In106 2.09", "Ga81": "O67 1.85, O79 1.90, O69 1.96, O66 2.03, N117 2.02", "In106": "N126 2.09, N108 2.15, N117 2.22, O66 2.09", "N117": "C116 1.46, C118 1.48, Ga81 2.02, In106 2.22"}, "bader_charges_e": {"O66": -1.33, "Ga81": 1.87, "In106": 1.64, "N117": -1.25, "sum over the atoms from the gas": 0.23}, "gap_eV": {"r²SCAN+rVV10": 1.77, "HSE06-D3(BJ)": 2.89}, "dipole_e_Å": 0.27, "other_bonds_since_the_reactants": "O66–In106, Ga70–N108 and Ga81–N117 formed"}, {"state": "the path's start", "is": "a minimum", "energy_eV": -2.75, "lengths_Å": {"H105–N117": 1.51, "In106–O76": 3.64, "O76–H105": 1.07, "In106–O54": 5.71, "In106–N117": 2.11}, "other_bonds_since_the_reactants": "O66–In106 and Ga70–N126 formed"}, {"state": "the saddle", "is": "a saddle", "energy_eV": -2.74, "lengths_Å": {"H105–N117": 1.39, "In106–O76": 3.59, "O76–H105": 1.13, "In106–O54": 5.69, "In106–N117": 2.12}, "angles_deg": {"O76–H105–N117": 168, "In106–N117–H105": 105, "H105–O76–In106": 39, "N117–In106–O76": 43}, "bonded_neighbours_Å": {"O54": "Ga65 1.84, Ga51 1.91, In59 2.19", "O76": "H105 1.13, Ga65 1.85, In63 2.13", "H105": "O76 1.13", "In106": "N108 2.06, N117 2.12, N126 2.19, O66 2.16", "N117": "C116 1.47, C118 1.47, In106 2.12"}, "bader_charges_e": {"O54": -1.3, "O76": -1.29, "H105": 0.6, "In106": 1.67, "N117": -1.2}, "gap_eV": {"r²SCAN+rVV10": 1.18, "HSE06-D3(BJ)": 2.14}, "dipole_e_Å": -0.01, "other_bonds_since_the_reactants": "O66–In106 and Ga70–N126 formed"}, {"state": "intermediate 1", "is": "a minimum", "energy_eV": -2.83, "lengths_Å": {"H105–N117": 1.09, "In106–O76": 3.49, "O76–H105": 1.52, "In106–O54": 5.67, "In106–N117": 2.17}, "other_bonds_since_the_reactants": "O66–In106 and Ga70–N126 formed"}, {"state": "the path's end", "is": "a minimum", "energy_eV": -2.9, "lengths_Å": {"H105–N117": 1.02, "In106–O76": 2.26, "O76–H105": 2.17, "In106–O54": 4.75, "In106–N117": 2.24}, "bonded_neighbours_Å": {"O54": "Ga65 1.84, Ga51 1.91, In59 2.20", "O76": "Ga65 1.84, In63 2.16, In106 2.26", "H105": "N117 1.02", "In106": "N108 2.08, N126 2.23, N117 2.24, O76 2.26, O66 2.42", "N117": "H105 1.02, C116 1.47, C118 1.47, In106 2.24"}, "bader_charges_e": {"O54": -1.3, "O76": -1.28, "H105": 0.46, "In106": 1.75, "N117": -1.18}, "gap_eV": {"r²SCAN+rVV10": 0.94, "HSE06-D3(BJ)": 1.9}, "dipole_e_Å": -0.04, "other_bonds_since_the_reactants": "O66–In106 and Ga70–N126 formed"}, {"state": "the surface after the step", "is": "a minimum", "lengths_Å": {"In106–O76": 2.17, "In106–O54": 4.38}, "bonded_neighbours_Å": {"O54": "Ga65 1.82, Ga51 1.92, In59 2.20", "O76": "Ga65 1.84, In63 2.15, In106 2.17", "In106": "N108 2.07, N126 2.20, O76 2.17, O66 2.23, O77 2.42"}, "bader_charges_e": {"O54": -1.29, "O76": -1.28, "In106": 1.78}, "gap_eV": {"r²SCAN+rVV10": 0.96, "HSE06-D3(BJ)": 1.92}, "band_edges_from_the_vacuum_eV": {"r²SCAN+rVV10": {"highest_filled": -4.58, "lowest_empty": -3.62}, "HSE06-D3(BJ)": {"highest_filled": -5.21, "lowest_empty": -3.29}}, "dipole_e_Å": -0.06, "other_bonds_since_the_reactants": "O66–In106, Ga70–N126 and O77–In106 formed"}, {"state": "the leaving gas", "is": "a molecule of C₂H₇N", "lengths_Å": {"H105–N117": 1.01}, "bonded_neighbours_Å": {"H105": "N117 1.01", "N117": "H105 1.01, C118 1.45, C116 1.45"}, "bader_charges_e": {"H105": 0.4, "N117": -1.14}, "homo_lumo_gap_eV": {"r²SCAN+rVV10": 5.13, "HSE06-D3(BJ)": 5.61}}]}, "structures": {"about": "Positions in Å of the reacting groups and the atoms that hold them, with the vacuum along +z. The slab is periodic in its plane, so two bonded atoms may be printed a cell apart. The minima and saddles are r²SCAN+rVV10's."}, "notes_on_the_results": {"doubts": ["The path's start lies 0.74 eV above the adsorbed complex. No path up to it was converged, so a higher saddle may lie there. Or a much easier way may start from that complex.", "Another proposed path, which might be lower, came to nothing in DFT. The path has a hump, at which no saddle was found.", "One of the potential's lowest adsorbed complexes reacted as DFT relaxed it, by this step or another, so there may be a way with no barrier, or a deeper well before the saddle.", "This path's product lies 0.6 eV above the lowest that was found in r²SCAN+rVV10, so the rise to it is this path's alone, and the step's may be far lower."]}, "run_times": ["search for the step's paths with the learned potential PET-MAD and D3(BJ) (133 atoms): 5,241 s on 16 vCPUs (AMD EPYC).", "first guesses at the step's saddles with the learned potential PET-MAD and D3(BJ) (133 atoms): 620 s on 16 vCPUs (AMD EPYC).", "searches for saddles and their ends with a learned potential, and not DFT, 3 runs (133 atoms): 30 to 204 s each on one shared H100.", "turning groups about their bonds, with no energies: 3 s on 4 vCPUs (AMD EPYC).", "relaxations with a learned potential, and not DFT, 2 runs (123 to 133 atoms): 46 to 47 s each on one shared H100.", "checks of the proposed structures with the learned potential PET-MAD and D3(BJ), 2 runs (133 atoms): 61 to 387 s each on 8 vCPUs (AMD EPYC).", "r²SCAN+rVV10 relaxation in VASP, with the learned potential PET-MAD choosing the steps, 9 runs (105 to 133 atoms): 792 to 5,967 s each on 32 vCPUs (AMD EPYC, Intel Xeon).", "r²SCAN+rVV10 single point in VASP, after a rough start in RPBE, 13 runs (105 to 133 atoms): 679 to 1,924 s each on 32 vCPUs (AMD EPYC).", "r²SCAN+rVV10 relaxation of a molecule in VASP, with the learned potential PET-MAD choosing the steps, 3 runs (10 to 28 atoms): 133 to 2,630 s each on 8 vCPUs (AMD EPYC).", "r²SCAN+rVV10 single point of a molecule in VASP, after a rough start in RPBE, 3 runs (10 to 28 atoms): 127 to 7,292 s each on 8 vCPUs (AMD EPYC, Intel Xeon).", "r²SCAN+rVV10 search for saddles and their ends in VASP, with the learned potential PET-MAD choosing the steps (133 atoms): 34,319 s on 32 vCPUs (AMD EPYC).", "search for the lowest product with the learned potential PET-MAD and D3(BJ) (133 atoms): 754 s on 16 vCPUs (AMD EPYC).", "relaxations with the learned potential PET-MAD and D3(BJ) (123 atoms): 222 s on 16 vCPUs (AMD EPYC).", "rev-vdW-DF2 single point in VASP, after a rough start in RPBE, 6 runs (105 to 133 atoms): 507 to 1,098 s each on 16 vCPUs (AMD EPYC).", "RPBE single point in VASP, after a rough start in RPBE, 6 runs (105 to 133 atoms): 416 to 586 s each on 16 vCPUs (AMD EPYC, Intel Xeon).", "HSE06-D3(BJ) single point in VASP, after a rough start in RPBE, 6 runs (105 to 133 atoms): 1,238 to 3,421 s each on 32 vCPUs (AMD EPYC, Intel Xeon).", "rev-vdW-DF2 single point of a molecule in VASP, after a rough start in RPBE, 2 runs (10 to 28 atoms): 59 to 5,114 s each on 8 vCPUs (AMD EPYC).", "RPBE single point of a molecule in VASP, after a rough start in RPBE, 2 runs (10 to 28 atoms): 37 to 2,196 s each on 8 vCPUs (AMD EPYC).", "HSE06-D3(BJ) single point of a molecule in VASP, after a rough start in RPBE, 2 runs (10 to 28 atoms): 42 to 8,502 s each on 8 vCPUs (AMD EPYC).", "r²SCAN+rVV10 force constants by finite differences in VASP, 5 runs (105 to 133 atoms): 8,053 to 42,412 s each on 32 vCPUs (AMD EPYC).", "r²SCAN+rVV10 force constants by finite differences in VASP, 2 runs (10 to 28 atoms): 1,768 to 6,843 s each on 8 vCPUs (AMD EPYC)."]}